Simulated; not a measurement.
{"material": "amorphous Lu₄₀Hf₃₇Al₂₃ oxide", "family": "amorphous high-κ oxides", "design": {"base": "Al", "second": "Hf", "second_percent": 37, "third": "Lu", "third_percent": 40, "fourth": null, "fourth_percent": 0, "nitrogen": 0}, "nominal_atomic_percent": {"Al": 8.57, "Hf": 13.78, "Lu": 14.9, "O": 62.76}, "method": "One cell of this glass, which learned potentials quenched from the melt and DFT then relaxed. One cell's values scatter about the glass's. Springs kept the hot anions from pairing. So fast a quench leaves more disorder than a real glass has, and the composition may really crystallise or unmix. VASP then calculated the cells in r²SCAN+rVV10 at one k-point, without spin. A cell counts as relaxed if no force is over 0.15 eV/Å. A learned potential proposes how the ions follow a strain or a field, and directions in which it slides are pinned. That can leave one cell's modulus a fifth too high. The moduli are Voigt's averages, an upper bound. Neighbours are counted within 1.32 times the cation's usual distance to its three nearest anions, and their means are over the cations. The mean bond length averages each kind of bond's median. The formation energy is from the elements' crystals and molecules, whose runs had their own cutoff and k-meshes, with no correction. The electrons' responses are plain r²SCAN's. The spectrum is of independent electrons on a finer mesh, with the empty bands raised by HSE06's shift. Tauc's line is fitted where α is 30,000 to 200,000 per cm, and no gap is given where it ends well below the cells' lowest transitions. The index is at 633 nm, from ε∞ in a finite field, with that spectrum's dispersion.", "check_against_measurements": {"summary": "Against measurements on dense films and bulk glasses of oxides and oxynitrides, this method's mean error, and its root-mean-square error in a change, were: density 1% low and 5% (45 cases); Young's modulus 18% low and 21% (29 cases); index 1% high and 3% (34 cases); dielectric constant κ 3% low and 37% (76 cases); Tauc gap 13% low and 23% (31 cases, and 1 with no value). Over amorphous materials of all sorts, they were 1% high and 2% for 50 bond lengths, and 1% high and 13% for 53 coordination numbers. No formation energy or thermal conductivity was compared.", "properties": {"density": {"bar": "met", "least_change_taken_as_resolved": "12%"}, "Young's modulus": {"bar": "missed, with an error in a change of 21% (23% among films), against a bar of 11% and 64% for predicting no change", "least_change_taken_as_resolved": "26%"}, "refractive index": {"bar": "missed, with an error in a change of 4.1% among films, against a bar of 3.5% and 19% for predicting no change", "least_change_taken_as_resolved": "7%"}, "dielectric constant κ": {"bar": "missed, with an error in a change of 37% (45% among films), against a bar of 15% and 90% for predicting no change", "least_change_taken_as_resolved": "57%"}, "Tauc gap": {"bar": "missed, with an error in a change of 23%, against a bar of 9% and 39% for predicting no change", "least_change_taken_as_resolved": "26%"}, "mean bond length": {"bar": "missed, with an error in a change of 2.7% among films, against a bar of 2% and 22% for predicting no change", "least_change_taken_as_resolved": "4%"}, "mean coordination number": {"bar": "missed, with an error in a change of 13% (15% among films), against a bar of 10% and 69% for predicting no change", "least_change_taken_as_resolved": "17%"}}}, "atoms_in_the_cell": {"Al": 9, "Hf": 14, "Lu": 15, "O": 64}, "density_g_per_cm3": 8.225, "youngs_modulus_gpa": 125.882, "mean_coordination": 5.763, "mean_bond_length_angstrom": 2.106, "formation_energy_ev_per_atom": -3.639, "static_dielectric_constant": 14.833, "refractive_index": 1.969, "tauc_gap_ev": 5.291, "bulk_modulus_gpa": 104.042, "shear_modulus_gpa": 48.478, "electronic_dielectric_constant": 3.776, "hse06_gap_between_levels_at_gamma_ev": 4.958, "failures": [], "structure_from_the_learned_potential": {"cubic_cell_side_angstrom": 10.929, "positions_angstrom": {"Al": [[5.7, 6.539, 1.62], [10.289, 9.941, 8.144], [2.548, 0.384, 0.679], [3.76, 3.41, 6.138], [3.877, 7.07, 10.164], [1.321, 2.468, 10.255], [8.001, 7.851, 2.982], [10.711, 6.216, 2.954], [10.639, 9.054, 2.01]], "Hf": [[9.438, 3.637, 8.626], [2.747, 6.405, 7.371], [8.215, 5.607, 5.473], [7.394, 0.587, 8.188], [8.919, 3.038, 3.269], [0.722, 1.399, 3.493], [4.132, 1.57, 9.145], [4.935, 9.798, 0.027], [6.884, 0.204, 2.23], [1.292, 1.309, 7.117], [4.231, 1.902, 2.719], [2.76, 9.354, 8.274], [6.774, 3.176, 0.678], [0.25, 3.892, 5.658]], "Lu": [[6.185, 7.754, 7.955], [8.072, 9.457, 5.655], [0.883, 6.216, 10.8], [0.973, 9.373, 5.095], [8.332, 8.944, 10.146], [6.129, 4.283, 8.436], [10.399, 6.82, 7.607], [6.475, 2.002, 4.957], [9.823, 0.909, 0.275], [5.242, 6.797, 5.098], [2.847, 7.933, 2.237], [2.9, 4.879, 3.654], [8.505, 5.749, 0.161], [3.672, 4.237, 0.132], [4.47, 10.008, 5.345]], "O": [[3.736, 5.213, 5.833], [3.526, 10.814, 7.134], [7.596, 9.495, 3.424], [5.759, 5.038, 0.737], [2.09, 3.013, 6.288], [1.486, 6.414, 3.381], [3.161, 2.051, 0.044], [8.007, 1.264, 3.623], [10.694, 2.552, 7.272], [6.057, 8.644, 5.775], [6.83, 9.753, 0.641], [4.569, 6.49, 3.063], [5.301, 3.031, 10.023], [7.798, 4.109, 9.897], [7.431, 7.067, 9.58], [1.466, 8.133, 6.937], [6.939, 0.385, 6.268], [9.501, 4.798, 6.856], [1.033, 10.516, 8.243], [0.981, 0.831, 0.093], [10.141, 8.424, 8.996], [4.384, 2.813, 4.624], [7.507, 9.412, 8.047], [4.351, 5.752, 8.945], [5.78, 0.342, 9.297], [3.639, 3.719, 2.136], [6.16, 2.547, 2.493], [10.219, 2.348, 4.724], [1.371, 3.457, 3.904], [7.216, 6.734, 4.128], [0.936, 8.073, 1.26], [9.929, 5.073, 4.157], [7.754, 1.389, 0.718], [3.226, 9.729, 1.171], [10.346, 5.77, 1.309], [7.727, 2.599, 7.923], [9.798, 7.795, 3.101], [1.074, 5.527, 6.731], [4.005, 7.831, 6.847], [10.06, 10.005, 6.395], [8.93, 7.406, 6.179], [1.625, 4.2, 10.484], [6.513, 5.797, 6.729], [2.961, 6.253, 0.574], [7.404, 7.097, 1.54], [3.275, 10.712, 9.853], [4.78, 2.839, 7.443], [3.009, 8.927, 4.282], [4.865, 7.783, 0.655], [2.293, 7.353, 9.208], [5.323, 0.399, 3.863], [8.264, 4.093, 1.648], [2.212, 2.102, 8.702], [1.476, 0.487, 5.269], [4.57, 8.569, 9.256], [9.556, 9.751, 0.854], [2.426, 1.045, 2.429], [10.108, 5.525, 9.388], [10.296, 1.989, 2.138], [7.616, 3.776, 4.757], [10.446, 2.62, 9.96], [9.18, 0.078, 9.13], [5.049, 0.598, 1.25], [0.253, 10.24, 3.218]]}}, "structure_relaxed_by_dft": {"cubic_cell_side_angstrom": 10.886, "positions_angstrom": {"Al": [[5.726, 6.52, 1.595], [10.255, 9.898, 8.156], [2.545, 0.412, 0.672], [3.701, 3.422, 6.106], [3.884, 7.067, 10.135], [1.309, 2.46, 10.181], [7.993, 7.83, 2.94], [10.674, 6.185, 2.964], [10.619, 9.011, 1.984]], "Hf": [[9.395, 3.607, 8.561], [2.725, 6.393, 7.358], [8.156, 5.6, 5.423], [7.341, 0.563, 8.179], [8.867, 2.99, 3.266], [0.727, 1.377, 3.491], [4.08, 1.538, 9.046], [4.93, 9.798, 0.048], [6.853, 0.227, 2.281], [1.237, 1.257, 7.053], [4.225, 1.91, 2.724], [2.754, 9.325, 8.276], [6.709, 3.118, 0.684], [0.239, 3.881, 5.632]], "Lu": [[6.146, 7.71, 7.904], [8.069, 9.47, 5.602], [0.872, 6.224, 10.726], [1.016, 9.237, 5.033], [8.257, 8.842, 10.149], [6.128, 4.272, 8.391], [10.336, 6.8, 7.564], [6.423, 2.039, 5.04], [9.774, 0.897, 0.265], [5.176, 6.82, 5.049], [2.876, 7.906, 2.219], [2.91, 4.865, 3.599], [8.478, 5.646, 0.156], [3.662, 4.236, 0.057], [4.488, 10.019, 5.406]], "O": [[3.679, 5.223, 5.808], [3.535, 10.863, 7.196], [7.563, 9.454, 3.41], [5.788, 5.034, 0.688], [2.053, 2.952, 6.224], [1.472, 6.448, 3.43], [3.124, 2.061, 10.868], [7.97, 1.226, 3.717], [10.622, 2.541, 7.23], [6.068, 8.612, 5.762], [6.802, 9.73, 0.692], [4.574, 6.452, 3.01], [5.276, 3.003, 9.95], [7.775, 3.988, 9.858], [7.387, 6.947, 9.498], [1.427, 8.069, 6.915], [6.785, 0.324, 6.285], [9.431, 4.798, 6.817], [1.036, 10.461, 8.246], [0.972, 0.823, 0.089], [10.103, 8.376, 9.005], [4.346, 2.861, 4.592], [7.484, 9.362, 8.058], [4.313, 5.738, 8.904], [5.746, 0.333, 9.305], [3.674, 3.711, 2.072], [6.183, 2.535, 2.548], [10.199, 2.303, 4.724], [1.353, 3.465, 3.861], [7.166, 6.699, 4.039], [0.961, 8.054, 1.225], [9.887, 5.04, 4.141], [7.726, 1.374, 0.76], [3.25, 9.741, 1.223], [10.317, 5.754, 1.316], [7.663, 2.568, 7.806], [9.782, 7.773, 3.1], [1.061, 5.465, 6.766], [3.967, 7.871, 6.86], [10.054, 10.015, 6.4], [8.896, 7.415, 6.099], [1.612, 4.207, 10.363], [6.457, 5.775, 6.658], [2.955, 6.239, 0.577], [7.43, 7.114, 1.46], [3.245, 10.657, 9.84], [4.756, 2.831, 7.368], [3.097, 8.817, 4.309], [4.859, 7.77, 0.67], [2.303, 7.378, 9.195], [5.296, 0.414, 3.868], [8.222, 4.043, 1.646], [2.162, 2.075, 8.62], [1.544, 0.409, 5.228], [4.585, 8.556, 9.245], [9.508, 9.69, 0.857], [2.416, 1.092, 2.402], [10.049, 5.487, 9.346], [10.238, 1.936, 2.148], [7.595, 3.77, 4.749], [10.397, 2.614, 9.916], [9.136, 0.087, 9.102], [5.043, 0.678, 1.235], [0.284, 10.18, 3.189]]}}, "run_times": ["melt and quench on the learned potential PET-MAD-S 1.6 (with VASP's single points, to correct its pressure), 6 runs (102 atoms): 10,967 to 13,220 s each on 4 vCPUs (AMD EPYC).", "r²SCAN+rVV10 relaxation in VASP, 6 runs (102 atoms): 1,483 to 3,365 s each on 16 vCPUs (AMD EPYC, Intel Xeon).", "r²SCAN response to a field in VASP, 4 runs (102 atoms): 1,562 to 7,819 s each on 16 vCPUs (AMD EPYC, Intel Xeon).", "r²SCAN+rVV10 force constants in VASP, 4 runs (102 atoms): 890 to 2,291 s each on 16 vCPUs (AMD EPYC, Intel Xeon).", "r²SCAN+rVV10 elastic constants in VASP, 6 runs (102 atoms): 1,748 to 3,504 s each on 16 vCPUs (AMD EPYC, Intel Xeon).", "HSE06 levels in VASP, 4 runs (102 atoms): 334 to 1,114 s each on 16 vCPUs (AMD EPYC, Intel Xeon).", "r²SCAN optical spectrum in VASP, 4 runs (102 atoms): 1,200 to 2,764 s each on 16 vCPUs (AMD EPYC, Intel Xeon)."]}